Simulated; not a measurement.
{"step": "AlCl3* → AlCl2* + Cl*", "face": "IrAl(110)", "about": "Part of a network of reactions for the thermal atomic layer deposition of IrAl on itself. The slab was cut from the crystal at rev-vdW-DF2's lattice (a = 3.006 Å), and is 6.5 Å thick, with its lowest 50% of atoms held and Al and Ir outermost. In rev-vdW-DF2 it had the lowest surface energy, by only 1 to 3%, of 8 endings of 5 low-index faces that aren't polar, each in its smallest cell, at chemical potentials midway between those of the film's equilibria with its two neighbouring solids. In rev-vdW-DF2's tests of this slab with Cl, CO and an adatom, a finer k-mesh than the energies' moved an energy of adsorption by up to 0.04 eV (2.2%), a wider cell (where the site was the same) by 0.02 eV (1.0%), and more held layers by 0.08 eV (4.1%), where the percentages are of those energies' mean size.", "method": "Plane-wave PAW DFT in our DFT code. rev-vdW-DF2 made the structures and vibrations, from starts that learned potentials proposed, and r²SCAN+rVV10, optB88-vdW and RPBE are single points on those structures. optB88-vdW is close kin to rev-vdW-DF2, so their agreement shows little, and RPBE has no dispersion, so it binds large fragments too weakly. A star marks what is adsorbed. Each fragment is alone in its cell on a clean face, where a film that grows is crowded and rough. Energies are electronic, with no zero-point energy unless they say so. The slab is Al32Ir32, with its lowest 32 atoms held, in a cell of 1.02 nm² by 22.5 Å, with a dipole correction. Its k-mesh is 2×2 shifted for structures and 3×3 for energies, which are extrapolated from a Gaussian smearing of 0.2 eV. Each energy had a search for lower electronic states. rev-vdW-DF2's also tested for a magnet, and the other methods have spin only where it found one. Wavenumbers are with the slab held still, so by the reduced mass the stretch of a bond to one of its atoms is too low, by up to about half where that atom is much the lighter. Reactants and products are each at their lowest found, and apart, from runs that aren't among those timed here. For a metal complex that any cycle doses, a whole silane, H2, O2, O3 and N2O, that is only among the forms in which it lands from the gas. Free molecules and solids were relaxed in rev-vdW-DF2 too, in cells and meshes of their own, and each method has one cutoff for them and the slab. Atoms count as bonded within 1.22 times the sum of their covalent radii plus 0.1 Å, and hollows of different stacking aren't told apart.", "search": "The learned potential PET-MAD began 18 scans and 40 guesses with the bonds half made, and refined the lowest, which it also tried at 24 other places. Another learned potential climbed from 32 copies of the lowest tops. DFT tried 2 of the lowest paths, and a lower one may exist. Moves between sites and conformers are taken to be faster than the step. One calculator jumped between all these structures, which is the likely cause of any warning on its trajectory's energy.", "known_errors": ["Against 15 barriers of small molecules on Ru, Rh, Ir and NiAl, derived from measurements (three are those of functionals that match molecular beams, one of them RPBE), the mean absolute error was 0.41 eV (46% of the mean size) in rev-vdW-DF2, 0.50 (55%) in r²SCAN+rVV10, 0.35 (39%) in optB88-vdW and 0.16 (18%) in RPBE. On average rev-vdW-DF2 put the 7 from the gas 0.56 eV (77%) too low, the 5 splittings on the surface 0.29 eV (31%) too low and the 3 recombinations 0.28 eV (22%) too high. In rev-vdW-DF2, 29 differences between them of over 0.2 eV (0.87 on average) were 58% off, and 86% had the right sign. So rev-vdW-DF2 missed our pass mark (0.2 eV and 25%, with differences under 50% off and 85% right in sign). RPBE met it. Trends between faces are barely tested. No measured case had a halogen, a precursor or a large ligand, or was on Mo or a silicide.", "In all 26 whole reactions that were checked against tabulated enthalpies (of metal halides, carbonyls and RuO₄), all four methods put the way from the gaseous precursor to the film too far uphill, by a mean 1.6 to 1.9 eV a molecule (47% to 57% of the mean size). Their spread doesn't show this error, and how it's shared among the steps is unknown.", "A random 162 steps were searched again on PET-MAD alone, about three times as hard and from another seed. In rev-vdW-DF2 its top was over 0.1 eV lower (about 14% of a typical barrier) in 24, and that much higher in 11. Only 10 of the lower ones were converged saddles that lead to the products, and those were at most 0.5 eV lower.", "As a test of the program alone, VASP made r²SCAN+rVV10 single points on the same structures for 1099 steps of smaller fragments without spin. Its barriers differed from our DFT code's by a mean 0.004 eV (0.6% of their mean size), and by at most 0.03."], "outcome": "The top is a saddle that was converged on DFT's forces, with a negative curvature along its mode. DFT relaxations from its two sides gave the structures before and after it. Those could stop at 0.05 eV/Å, so either may be a shelf and no true minimum. The saddle's mode hardly changes the reacting Al–Cl distance, so it's mainly another motion, such as a turn, a slide or an approach to the slab.", "top_above_the_reactants_eV": {"rev-vdW-DF2": 0.26, "r²SCAN+rVV10": 0.16, "optB88-vdW": 0.32, "RPBE": 0.35, "range": "0.19 eV, 70% of their mean size (0.16 eV without RPBE)"}, "top_above_the_free_molecule_eV": {"rev-vdW-DF2": -1.82, "r²SCAN+rVV10": -2.14, "optB88-vdW": -1.75, "RPBE": -0.72, "range": "1.42 eV, 88% of their mean size (0.39 eV without RPBE)", "signs": "agree"}, "reaction_energy_eV": {"rev-vdW-DF2": -0.02, "r²SCAN+rVV10": -0.01, "optB88-vdW": 0.02, "RPBE": -0.01, "range": "0.04 eV, of values near zero (0.04 eV without RPBE)", "signs": "too near zero to tell"}, "rates": {"about": "By transition-state theory, at kT/h over the highest in free energy of the top and the two sides, with no tunnelling, diffusion or count of equivalent paths. Where two fragments meet, a constant is per site, and is to be multiplied by both coverages. The adsorbate's atoms vibrate harmonically on a rigid slab, with imaginary modes and those under 50 cm⁻¹ raised to that, which understates the entropy of what is loosely bound.", "°C": [200, 300, 400], "forward": {"rev-vdW-DF2_zero_point_change_to_the_top_eV": -0.01, "rev-vdW-DF2_prefactor_over_the_top_at_300_°C_per_s": "4.5e+12", "log10_rate_constant_per_s": {"rev-vdW-DF2": [10.0, 10.5, 10.8], "r²SCAN+rVV10": [11.1, 11.4, 11.6], "optB88-vdW": [9.3, 9.9, 10.3], "RPBE": [9.0, 9.6, 10.1], "range": [2.1, 1.8, 1.5], "range_without_RPBE": [1.8, 1.5, 1.3]}}, "backward": {"rev-vdW-DF2_zero_point_change_to_the_top_eV": 0.0, "rev-vdW-DF2_prefactor_over_the_top_at_300_°C_per_s": "1.4e+12", "log10_rate_constant_per_s": {"rev-vdW-DF2": [9.2, 9.7, 10.1], "r²SCAN+rVV10": [10.4, 10.7, 10.9], "optB88-vdW": [8.9, 9.5, 9.9], "RPBE": [8.3, 8.9, 9.4], "range": [2.1, 1.8, 1.5], "range_without_RPBE": [1.5, 1.2, 1.0]}}, "from_the_gas": {"about": "Of an ideal gas that is trapped at every collision, and then either leaves or takes this step, on 15 sites a nm².", "collisions_per_site_and_s_at_10_Pa": [7000.0, 6400.0, 5900.0], "log10_chance_per_collision": {"rev-vdW-DF2": [0.0, 0.0, 0.0], "r²SCAN+rVV10": [0.0, 0.0, 0.0], "optB88-vdW": [0.0, 0.0, 0.0], "RPBE": [0.0, 0.0, 0.0], "range": [0.0, 0.0, 0.0], "range_without_RPBE": [0.0, 0.0, 0.0]}}}, "in_rev-vdW-DF2": {"apart": {"AlCl3*": "Al to 1 Al and 1 Ir; Cl to 1 Ir; Cl to 1 Al", "AlCl2*": "Al to 2 Al and 2 Ir; Cl to 1 Al", "Cl*": "Cl to 2 Al and 1 Ir"}, "along_the_path": {"before": {"eV_against_the_top_on_the_structures_mesh": -0.18, "parting_Al1–Cl4_Å": 2.51, "bonded": "Al to 1 Al and 1 Ir; Cl to 1 Ir; Cl to 1 Al and 1 Ir"}, "top": {"eV_against_the_top_on_the_structures_mesh": 0.0, "parting_Al1–Cl4_Å": 3.45, "bonded": "Al to 1 Al and 1 Ir; Cl to 1 Ir; Cl to 1 Al and 1 Ir"}, "after": {"eV_against_the_top_on_the_structures_mesh": -0.09, "parting_Al1–Cl4_Å": 3.64, "bonded": "Al to 1 Al and 1 Ir; Cl to 1 Ir; Cl to 1 Al and 1 Ir"}}, "at_the_top": {"bonds_to_the_slab_Å": {"Al1–Ir(s)": [2.37], "Al1–Al(s)": [3.13], "Cl2–Ir(s)": [2.6], "Cl4–Al(s)": [2.36], "Cl4–Ir(s)": [2.65]}, "own_bonds_Å": {"Al1–Cl2": 2.25, "Al1–Cl3": 2.1}, "bader_charge_e": -0.0, "bader_charges_e": {"Al1": 2.1, "Cl2": -0.69, "Cl3": -0.8, "Cl4": -0.61}, "work_function_eV": {"clean": 5.22, "with_it": 5.46}, "d_band_centre_of_the_bonded_atoms_when_clean_eV": -1.69, "largest_move_of_a_slab_atom_Å": 0.13, "wavenumbers_cm-1": "14i 26 54 70 102 111 155 163 214 225 378 552", "structure_Å": "Al1 0.00 0.00 2.12; Cl2 1.13 1.91 2.43; Cl3 -0.38 -0.87 4.00; Cl4 3.27 -1.05 1.84; Al(s) 2.13 -0.44 -0.13; Ir(s) -0.42 -0.44 -0.16; Ir(s) 1.34 2.03 -0.17; Ir(s) 4.83 -0.53 -0.23"}}, "run_times": ["a search for a fragment's poses with the learned potential PET-MAD (68 atoms): 515 s on 16 vCPUs (AMD EPYC).", "a search for a step's saddles with the learned potential PET-MAD (68 atoms): 404 s on 16 vCPUs (Intel Xeon).", "rev-vdW-DF2 search for a saddle and its ends in our DFT code, with the learned potential PET-MAD choosing the steps, 2 runs (68 atoms): 320 to 993 s each on 16 vCPUs (AMD EPYC, Intel Xeon).", "rev-vdW-DF2 relaxation of a slab in our DFT code (64 atoms): 18 s on 16 vCPUs (AMD EPYC).", "rev-vdW-DF2 single point on a slab in our DFT code, with a search for lower electronic states, 3 runs (64 to 68 atoms): 18 to 173 s each on 16 vCPUs (AMD EPYC).", "r²SCAN+rVV10 single point on a slab in our DFT code, with a search for lower electronic states, 2 runs (64 to 68 atoms): 67 to 291 s each on 16 vCPUs (AMD EPYC, Intel Xeon).", "optB88-vdW single point on a slab in our DFT code, with a search for lower electronic states, 2 runs (64 to 68 atoms): 24 to 45 s each on 16 vCPUs (AMD EPYC, Intel Xeon).", "RPBE single point on a slab in our DFT code, with a search for lower electronic states, 2 runs (64 to 68 atoms): 18 to 32 s each on 16 vCPUs (AMD EPYC, Intel Xeon).", "searches for saddles and their ends with a learned potential, and not DFT (68 atoms): 10 s on one shared H100.", "rev-vdW-DF2 force constants of an adsorbate by finite differences in our DFT code (68 atoms): 210 s on 16 vCPUs (AMD EPYC)."]}